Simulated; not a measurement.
{"film": "amorphous In–Ge oxide (In:Ge = 5:1)", "defect": "one added H", "series": "Added H atoms in amorphous In–Ge oxide (In:Ge = 5:1), from site to site", "method": "Plane-wave PAW DFT in our DFT code, at the one k-point (¼, ¼, ¼) and at the film's own fixed lattice. r²SCAN found the structures, with the middle of a smooth cutoff at 330 eV in the searches and then at 540 eV. HSE06, DD-PBE0 and HISS are single points at those structures, at 510 eV. DD-PBE0 has 1/ε∞ = 0.26 of exact exchange, by the film's calculated ε∞, and HISS is a double range-separated hybrid. An even number of electrons was relaxed without spin, and then tested for a lower magnetic state in r²SCAN, but in the hybrids only at saddles with a narrow gap. \"HSE06, relaxed\" is no single point, but has each structure converged again in HSE06. At each charge DFT relaxed starting structures about the site, and for a full shell that stayed there a learned potential proposed more. The lowest form at the site was taken, which needn't be the lowest in the cell. Where hops were searched, it then settled, step by step, into any lower minimum that it reaches with its electrons kept, either over less than 0.2 eV or, if that minimum is no hop away, by a way no higher than its lowest hop. Values are for the settled form unless they say otherwise. H was searched throughout one sphere, of radius 3.5 Å about an O, so its forms lie at different places. At +1 it's a hydroxyl. At −1 it was searched as H⁻ on metal, and separately as a hydroxyl beside two electrons that metals trap within 4.2 Å of the H, and a level takes the lower of those in each method unless it says otherwise. That second search mostly began by drawing two metals together as the O between them made way, or by making room for a lone pair on any Sn, Sb or Ge. It had no learned potential, hops or settling, so how fast its form arises is unknown, and charge 0 wasn't started from it. A formation energy has the Fermi level at the conduction edge, counts O from ½O₂ and H from ½H₂ at rest, and has Kumagai and Oba's correction for a charge's images. A level (q/q′) is the Fermi level at which those charges tie. Levels are counted from the same method's conduction edge in the perfect cell, with its atoms at rest, so a negative one is in the gap and a positive one in the band. That edge is at Γ, from a 2×2×2 mesh. Electrons that spread over more than a quarter of the atoms are the band's, and give no value. Atoms' shares and charges, lengths and harmonic wavenumbers are r²SCAN's. A free energy adds the ideal gas and three modes for each atom that comes or goes, and no other change in the film's vibrations or edges. To see whether the glass itself had relaxed, each full shell's form was undone, with any missing O put back in the best of up to 25 holes. A form one hop away wasn't, and may include such a gain. It's the end of one of the lowest few hops, and others may end lower. A metal counts as bonded to O and to H within 2.65 and 2.45 Å for In and 2.35 and 2.1 Å for Ge. A bond to O is broken or made if it passes that by 0.15 Å on both sides. Coordinates are in Å from the O, the vacant site, the H or the middle of two H.", "film's_making": "The film is modelled by 6 cubic and periodic cells of 155 atoms, with no surface and no hydrogen of their own. They're fully oxidised (In at +3, Ge at +4), so no cation dopes them, and they have no carriers. A learned potential cooled each from a melt, at 30 K/ps from 1,900 to 700 K, at no pressure. Its cations began mixed at random, and cells so small can't show whether they would separate. 1 more of this film's cells was dropped for beginning to crystallise. r²SCAN relaxed the cells to zero pressure, though a cube keeps a shear stress, mostly of 1 to 2 GPa, and aged them: it put a vacancy (neutral, and +2) or a proton at each O, or a hydride beside each metal atom, relaxed, undid that and relaxed again, and kept forms that were over 0.04 eV lower with no O–O or metal–metal bond. A wider search can still find lower ones. A sputtered or ALD film isn't made so, and its structure may differ.", "known_errors": "A random sample of defects was repeated, across some tens of amorphous oxides of In or Sn with various other cations. At the same structures, 34 r²SCAN levels differed in VASP by 0.03 eV, and 70 formation energies by 0.05 (root mean squares; 2 and 4% of the gap). From each method's conduction edge, 136 levels lay on average 0.53 eV higher in r²SCAN than in the RPA with G₀W₀'s edge, and 0.38 higher in HSE06 (20 and 14% of G₀W₀'s gap). DD-PBE0's and HISS's differed from the RPA's by 2 and 4% of it (root mean squares), though their gaps are 19 and 23% wider. None of those was a one-electron level, or that of a hydroxyl's own search. At 16 sites in ten oxides with other cations than In, Ga and Zn, about 50% more starts were added to r²SCAN's search for a hydroxyl at −1. Fourteen kept their energy within 0.05 eV. One came out 0.09 eV higher, and one 0.74 lower, which lowers its level by about a third of r²SCAN's gap. The following tests are of the same methods in amorphous In–Ga–Zn oxides. At 34 sites r²SCAN's search was repeated with twice the effort and another seed. Of their 60 forms, 49 kept their energy within 0.05 eV. Seven came out lower, by up to 0.4 eV (about 30% of r²SCAN's gap), and four higher, by up to 0.75. Forms in five compositions were relaxed again in cells eight times as large, in r²SCAN at the lower cutoff and with no new search. Some bare vacancies then gave their electrons to the band, and fell by 0.4 to 1.5 eV (30% of r²SCAN's gap or more), so the small cell can hold forms that a film wouldn't. They were all three neutral ones whose filled level lay within 0.3 eV of the conduction edge, three of 13 from there to 0.7, and seven of nine at +1 within 0.6, but none of 13 deeper forms. With electrons kept at the defect, 39 levels moved by 0.05 eV (root mean square; 4% of that gap), and 81 formation energies by 0.06, but 20 others, in which more than five atoms move over 0.5 Å, by 0.18 (15%). Those tests were made before the hydroxyl was searched at −1. With about twice the starts its energy stayed within 0.05 eV at 17 of 24 sites, fell at six, by up to 0.3 eV (about 25% of r²SCAN's gap), and rose at one, by 0.4. A site then also starts from the whole cell's other minima, which lowered about one in eight, by a median of 0.3 eV and up to 1.2. Others may be missed by as much. In cells eight times as large, 20 forms with two electrons trapped beside one H were relaxed again too. Five of the nine whose filled level lay over r²SCAN's conduction edge or within 0.3 eV of it gave them to the band, but none of 11 deeper ones. With their electrons kept, their levels moved by 0.05 eV (root mean square; 3% of r²SCAN's gap). With the hydroxyl, 13 r²SCAN levels differed in VASP by 0.02 eV (2% of the gap), and 11 lay on average 0.57 eV over the RPA's, HSE06's 0.36 over, DD-PBE0's 0.04 under and HISS's 0.06 over (19, 12, 1 and 2% of G₀W₀'s gap). The correction for images puts its whole charge at the H, which by a model of two point charges lowers its level by about 0.02 eV.", "lab_check": "Nothing that this method gives for defects in this film has been checked against measurements. Against six measured amorphous oxides with Sn or Mg, HSE06's gaps were on average 31% too narrow, and HISS's and DD-PBE0's 12 and 15% off (root mean squares). What follows is of the same method in oxides of In, Ga and Zn alone. We found no measured thermodynamic level or formation energy of this defect in an amorphous film, so those and their trends with composition are unchecked. r²SCAN and HSE06 make H a shallow donor in crystalline ZnO, In₂O₃ and β-Ga₂O₃, as H or muonium is observed to be, while DD-PBE0 and HISS put its (+1/−1) level 0.3 eV under β-Ga₂O₃'s conduction edge. In dense amorphous InGaZnO₄ each method makes the lowest H⁺ stabler than the lowest H⁻ up to the conduction edge, in all eight cells, and in HSE06 no neutral atom was stable at any of 58 sites, as measured carriers and muons imply. A hydroxyl beside two trapped electrons, which was searched after that check, is stabler than the cell's lowest H⁺ at the edge in one of them in DD-PBE0 and HISS, and in none in r²SCAN or HSE06. With no bar set, H⁻'s filled level there (at the 50 or so sites where it stood out from the valence band) was on average 27% shallower in HSE06 than a measured state that grows with H but may be OH's, and 3 to 6% deeper in HISS and DD-PBE0. Five of hydrogen's harmonic wavenumbers in crystalline ZnO and In₂O₃ were 5.3% from measured ones in r²SCAN (root mean square, with the stretches' anharmonicity taken out), which just misses our bar of 5%. HSE06's gap of amorphous InGaZnO₄ is 21% under measured ones, and DD-PBE0's and HISS's are 8 to 9% over.", "cell": {"atoms": "In50 Ge10 O95", "side_Å": 12.72, "film's_density_g/cm³": 6.45}, "site": "cell 2, site 79, an O that was chosen at random, apart from its cell's others", "cell's_gap_eV": {"r²SCAN": 1.2, "HSE06": 2.17, "DD-PBE0": 2.95, "HISS": 3.1, "HSE06, relaxed": 2.23}, "calculated_static_permittivity_in_the_correction": 15.0, "those_methods_agree_on_it": true, "notes": ["At charge +1, the film doesn't go back once the defect is undone, but in r²SCAN stays 0.52 eV over where it began.", "In the first form at −1, the film doesn't go back once the defect is undone, but in r²SCAN stays 0.12 eV over where it began.", "In the second form at −1, the film doesn't go back once the defect is undone, but in r²SCAN stays 0.16 eV over where it began."], "note_on_the_runs": "A run of rough relaxations has up to four, with the time of all and the steps of the longest.", "run_times": ["rough r²SCAN relaxations of a search, in our DFT code, 59 runs (155 to 156 atoms): 97 to 2,270 s each on 4 vCPUs (AMD EPYC, Intel Xeon).", "relaxations with a learned potential, and not DFT, 2 runs (156 atoms): 7 to 10 s each on one shared H100.", "r²SCAN relaxation and single point, in our DFT code, 8 runs (155 to 156 atoms): 133 to 439 s each on 8 vCPUs (AMD EPYC, Intel Xeon).", "single points in HSE06, DD-PBE0, HISS, with the search for lower states, in our DFT code, 5 runs (155 to 156 atoms): 38 to 81 s each on one H100.", "HSE06 relaxation and single point, in our DFT code, 5 runs (155 to 156 atoms): 26 to 40 s each on one H100.", "r²SCAN force constants by finite differences, in our DFT code, 3 runs (156 atoms): 363 to 994 s each on 8 vCPUs (AMD EPYC, Intel Xeon).", "the molecule H₂ in each method, in our DFT code (2 atoms): 46 s on one H200.", "single points in r²SCAN, HSE06, DD-PBE0, HISS, with the search for lower states, in our DFT code (155 atoms): 118 s on one H100.", "single points in HSE06, with the search for lower states, in our DFT code (155 atoms): 48 s on one H100."]}